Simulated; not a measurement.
{"material": "Pd5Al3", "space_group": "Pbam (55)", "method": "Plane-wave PAW DFT in our DFT code, on a perfect, fully ordered crystal, which may really be disordered, or stable only at another pressure or temperature. The main method, r²SCAN, relaxed it at 0 K within its space group, and searched its primitive cell for a lower electronic or magnetic state. Its Fermi surface is in r²SCAN, PBEsol, LAK (the meta-GGA of Lebeda, Aschebrock and Kümmel), HSE06 and r²SCAN with spin–orbit coupling, all from that structure and any moments, with no further search. Spin–orbit coupling is left out unless it's named. The interpolated bands were cut into sheets at a row of energies, for a thermal mean at 295 K, and Chambers's formula was summed over the electrons' semiclassical orbits on them, without magnetic breakdown. Except in any section on phonons, the scattering isn't calculated. Every state is assumed to have either the same mean free path λ or the same relaxation time, whose size then cancels from the weak-field Hall coefficient. In r²SCAN, PBEsol, LAK and r²SCAN with spin–orbit coupling the sheets are the program's coarser ones, since the run with the usual ones failed. The Hall tensors for assumed scattering in r²SCAN, PBEsol, LAK and r²SCAN with spin–orbit coupling, at 295 K, and any bands' parts of them, come instead from further runs, in which our own code summed the weak-field limit of Chambers's formula over the sheets' triangles, with no orbits. Those sheets were cut at the usual accuracy, though in r²SCAN, PBEsol, LAK and r²SCAN with spin–orbit coupling without the program's optional refinement.", "definitions": "The Hall tensor R is that of E = (R B) × J, and is negative for electrons. Its mean is a third of its trace. The Hall density is 1/|eR|, from that mean, and counts the carriers only for a single round pocket. ρλ is the resistivity times an equal path, and its mean is that of the mean conductivity. The Hall mobility is the size of the mean R over the mean resistivity, so in an anisotropic metal it mixes directions. It's left out where the anisotropy is extreme, or puts it above the mobility for every choice of axes. The ballistic conductance is per area of the named plane. x lies along a, y in the plane of a and b, and z at right angles to both.", "tests": "Our tests, as shares of a Hall tensor's largest component (or of 0.5e-10 m³/C, if that is more), for assumed scattering: in the main method, finer meshes and sheets moved about 4,000 metals' tensors at 0 K by a median 0.3%, about one in 100 by over 10%, and the worst by 56%. Our own sum over the triangles stands in for the orbits where the usual sheets failed, where ρλ differs over tenfold between directions, or where the tensors at 0 and 295 K lie very far apart. In PBEsol, VASP with BoltzTraP2 repeated 131 cells of up to 8 atoms within a median 2.5% for equal paths and 5% for equal times, though a tenth were over about 20% off, and the worst 73%. The finer settings moved the mean transverse magnetoresistance at 100 T nm by a median 0.3% of itself and up to 20%, where it's over 0.001%. HSE06's k-mesh is twice as coarse as the others', and neither it nor the phonons' meshes were tested.", "lab_check": "Our Hall coefficients missed their lab check, which was fixed beforehand for equal paths. In 15 nonmagnetic compounds at room temperature, two of them silicides and none an aluminide, the main method's differed from the measured ones by a median 59%, with one sign wrong, and 5 of 14 elements' signs were wrong too. For equal times the compounds' differed by 57%, with no sign wrong. With the phonons' own scattering they differed by 39%, with no sign wrong, in the 14 that gave a value. Most of the measurements are of films or were read off figures, and three doubtful ones were left out. Other studies of three of our worst misses, which we looked for only afterwards, differ from those used by up to tenfold and lie nearer to ours, so these figures may overstate our errors up to twofold.", "series": ["The Al–Pd system: Hall coefficients", "Crystals in Pbam with 2+4+4 Pd and 2+4 X in the primitive cell: Hall coefficients"], "doubts": ["Some of these results are doubtful; see the notes after them."], "with_the_phonons'_scattering": "Its phonons weren't calculated, so its stability is unchecked too.", "Hall_coefficient_at_295_K_for_assumed_scattering_1e-10_m3_C": {"r²SCAN": {"equal_mean_free_paths": {"field along a": -2.19, "field along b": -5.74, "field along c": -4.22, "mean": -4.05}, "equal_relaxation_times": {"field along a": 0.222, "field along b": -1.52, "field along c": -3.46, "mean": -1.59}}, "PBEsol": {"equal_mean_free_paths": {"field along a": -2.45, "field along b": -5.64, "field along c": -4.48, "mean": -4.19}, "equal_relaxation_times": {"field along a": 0.14, "field along b": -1.25, "field along c": -3.49, "mean": -1.53}}, "LAK": {"equal_mean_free_paths": {"field along a": -2.0, "field along b": -5.8, "field along c": -3.99, "mean": -3.93}, "equal_relaxation_times": {"field along a": 0.258, "field along b": -1.64, "field along c": -3.09, "mean": -1.49}}, "HSE06": {"equal_mean_free_paths": {"field along a": -2.57, "field along b": -4.96, "field along c": -4.38, "mean": -3.97}, "equal_relaxation_times": {"field along a": -0.177, "field along b": -0.7, "field along c": -3.35, "mean": -1.41}}, "r²SCAN with spin–orbit coupling": {"equal_mean_free_paths": {"field along a": -2.22, "field along b": -5.63, "field along c": -4.36, "mean": -4.07}, "equal_relaxation_times": {"field along a": 0.337, "field along b": -1.37, "field along c": -3.64, "mean": -1.56}}}, "its_mean_for_equal_paths": {"sign": "All 5 methods with a value have it negative, though they share that assumption.", "range_across_methods_1e-10_m3_C": 0.26, "as_percent_of_their_mean_size": 6.4}, "from_that_mean": {"r²SCAN": {"sign": "as of electrons", "Hall_density_1e22_per_cm3": 1.54, "Hall_density_per_atom": 0.22, "Hall_mobility_for_each_nm_of_path_cm2_V_s": 2.32}, "PBEsol": {"sign": "as of electrons", "Hall_density_1e22_per_cm3": 1.49, "Hall_density_per_atom": 0.213, "Hall_mobility_for_each_nm_of_path_cm2_V_s": 2.39}, "LAK": {"sign": "as of electrons", "Hall_density_1e22_per_cm3": 1.59, "Hall_density_per_atom": 0.227, "Hall_mobility_for_each_nm_of_path_cm2_V_s": 2.25}, "HSE06": {"sign": "as of electrons", "Hall_density_1e22_per_cm3": 1.57, "Hall_density_per_atom": 0.224, "Hall_mobility_for_each_nm_of_path_cm2_V_s": 2.24}, "r²SCAN with spin–orbit coupling": {"sign": "as of electrons", "Hall_density_1e22_per_cm3": 1.53, "Hall_density_per_atom": 0.219, "Hall_mobility_for_each_nm_of_path_cm2_V_s": 2.3}}, "by_band_in_r²SCAN_for_equal_paths": {"about": "The bands near the Fermi level, upwards in energy, but for those with next to no part. Two that a screw axis sticks together on a face of the zone count as one.", "bands": [{"percent_of_the_conductivity": 0.5, "part_of_the_mean_Hall_coefficient_1e-10_m3_C": 0.207}, {"percent_of_the_conductivity": 63.0, "part_of_the_mean_Hall_coefficient_1e-10_m3_C": -0.444}, {"percent_of_the_conductivity": 36.5, "part_of_the_mean_Hall_coefficient_1e-10_m3_C": -3.81}]}, "magnetoresistance": {"about": "The rise of the resistivity in a field, in % and to no finer than 0.001, for equal paths. It depends only on the field times the path. A mean is over fields and currents along x, y and z. These values have no lab check.", "transverse_mean": {"r²SCAN": {"100 T nm": 2.6, "1000 T nm": 55.0}, "PBEsol": {"100 T nm": 2.5, "1000 T nm": 54.0}, "LAK": {"100 T nm": 2.6, "1000 T nm": 55.0}, "HSE06": {"100 T nm": 2.4, "1000 T nm": 51.0}, "r²SCAN with spin–orbit coupling": {"100 T nm": 3.1, "1000 T nm": 62.0}}, "longitudinal_mean": {"r²SCAN": {"100 T nm": 1.7, "1000 T nm": 25.0}, "PBEsol": {"100 T nm": 1.7, "1000 T nm": 25.0}, "LAK": {"100 T nm": 1.7, "1000 T nm": 26.0}, "HSE06": {"100 T nm": 1.6, "1000 T nm": 23.0}, "r²SCAN with spin–orbit coupling": {"100 T nm": 1.5, "1000 T nm": 22.0}}, "in_r²SCAN_at_100_T_nm": {"field along x": {"current along x": 2.1, "current along y": 2.7, "current along z": 1.9}, "field along y": {"current along x": 3.4, "current along y": 1.8, "current along z": 2.1}, "field along z": {"current along x": 3.0, "current along y": 2.5, "current along z": 1.2}}}, "Fermi_surface": {"r²SCAN": {"rho_lambda_1e-16_ohm_m2": {"along a": 20.2, "along b": 17.8, "along c": 15.1, "mean": 17.4}, "mean_speed_1e5_m_s": 5.27, "ballistic_conductance_1e15_S_m2": {"(001)": 0.468, "(100)": 0.403, "(010)": 0.424, "(110)": 0.403, "(101)": 0.436, "(011)": 0.47, "(111)": 0.439}}, "PBEsol": {"rho_lambda_1e-16_ohm_m2": {"along a": 20.3, "along b": 17.9, "along c": 15.2, "mean": 17.6}, "mean_speed_1e5_m_s": 4.91, "ballistic_conductance_1e15_S_m2": {"(001)": 0.465, "(100)": 0.399, "(010)": 0.42, "(110)": 0.402, "(101)": 0.432, "(011)": 0.467, "(111)": 0.435}}, "LAK": {"rho_lambda_1e-16_ohm_m2": {"along a": 20.4, "along b": 18.0, "along c": 14.9, "mean": 17.4}, "mean_speed_1e5_m_s": 5.3, "ballistic_conductance_1e15_S_m2": {"(001)": 0.471, "(100)": 0.402, "(010)": 0.424, "(110)": 0.4, "(101)": 0.439, "(011)": 0.473, "(111)": 0.441}}, "HSE06": {"rho_lambda_1e-16_ohm_m2": {"along a": 19.5, "along b": 18.5, "along c": 15.6, "mean": 17.7}, "mean_speed_1e5_m_s": 6.19, "ballistic_conductance_1e15_S_m2": {"(001)": 0.454, "(100)": 0.406, "(010)": 0.412, "(110)": 0.403, "(101)": 0.432, "(011)": 0.457, "(111)": 0.434}}, "r²SCAN with spin–orbit coupling": {"rho_lambda_1e-16_ohm_m2": {"along a": 20.7, "along b": 18.1, "along c": 15.2, "mean": 17.7}, "mean_speed_1e5_m_s": 5.19, "ballistic_conductance_1e15_S_m2": {"(001)": 0.462, "(100)": 0.394, "(010)": 0.413, "(110)": 0.395, "(101)": 0.431, "(011)": 0.465, "(111)": 0.434}}}, "at_0_K": {"Hall_coefficient_1e-10_m3_C": {"r²SCAN": {"equal_mean_free_paths": {"field along a": -1.93, "field along b": -5.62, "field along c": -4.65, "mean": -4.07}, "equal_relaxation_times": {"field along a": 0.372, "field along b": -1.17, "field along c": -3.54, "mean": -1.44}}}, "largest_change_of_a_component_with_finer_meshes_and_sheets_in_r²SCAN": {"equal_mean_free_paths": {"1e-10_m3_C": 0.019, "percent_of_the_largest_component": 0.3}, "equal_relaxation_times": {"1e-10_m3_C": 0.013, "percent_of_the_largest_component": 0.4}}}, "copper_calculated_likewise": {"Hall_coefficient_at_295_K_1e-10_m3_C": {"with_the_phonons'_scattering": {"r²SCAN": -0.399, "PBEsol": -0.389, "RPBE": -0.477}, "equal_mean_free_paths": {"r²SCAN": -0.357, "PBEsol": -0.358, "LAK": -0.35, "HSE06": -0.375}, "equal_relaxation_times": {"r²SCAN": -0.452, "PBEsol": -0.453, "LAK": -0.444, "HSE06": -0.472}}, "transverse_magnetoresistance_at_100_T_nm_percent": {"r²SCAN": 0.027, "PBEsol": 0.027, "LAK": 0.027, "HSE06": 0.028}}, "structure_in_r²SCAN": {"conventional_cell": {"lengths_A": [5.3778, 10.5065, 4.0475], "angles_deg": [90.0, 90.0, 90.0]}, "primitive_vectors_A": [[5.3778, 0.0, 0.0], [0.0, 10.5065, 0.0], [0.0, 0.0, 4.0475]], "fractional_sites": [["Pd", 0.0, 0.0, 0.0], ["Pd", 0.5, 0.5, 0.0], ["Pd", 0.0958, 0.2672, 0.0], ["Pd", 0.9042, 0.7328, 0.0], ["Pd", 0.4042, 0.7672, 0.0], ["Pd", 0.5958, 0.2328, 0.0], ["Pd", 0.187, 0.6061, 0.5], ["Pd", 0.813, 0.3939, 0.5], ["Pd", 0.313, 0.1061, 0.5], ["Pd", 0.687, 0.8939, 0.5], ["Al", 0.0, 0.5, 0.0], ["Al", 0.5, 0.0, 0.0], ["Al", 0.164, 0.8581, 0.5], ["Al", 0.836, 0.1419, 0.5], ["Al", 0.336, 0.3581, 0.5], ["Al", 0.664, 0.6419, 0.5]]}, "notes_on_the_results": {"doubts": ["In HSE06 the program warned of a possible lower state, with a gap or unpaired spins, though true metals can get that warning too. None was searched for.", "For a field along at least one axis, the Hall coefficient's sign depends on the scattering."]}, "run_times": ["r²SCAN relaxation of the crystal, with a search for lower electronic states, in our DFT code (16 atoms): 358 s on 32 vCPUs (Intel Xeon).", "r²SCAN Fermi sheets at 295 K, with their orbits in a magnetic field, in our DFT code, in which at least one calculation stopped for want of memory: 177 s on 16 vCPUs (AMD EPYC).", "r²SCAN Fermi sheets at 295 K, with their orbits in a magnetic field, in our DFT code (16 atoms): 78 s on 16 vCPUs (Intel Xeon).", "r²SCAN Fermi sheets at 0 K, with their orbits in a magnetic field, in our DFT code, 2 runs (16 atoms): 60 to 111 s each on 16 vCPUs (Intel Xeon).", "PBEsol Fermi sheets at 295 K, with their orbits in a magnetic field, in our DFT code, in which at least one calculation stopped for want of memory: 147 s on 16 vCPUs (AMD EPYC).", "PBEsol Fermi sheets at 295 K, with their orbits in a magnetic field, in our DFT code (16 atoms): 42 s on 16 vCPUs (AMD EPYC).", "LAK Fermi sheets at 295 K, with their orbits in a magnetic field, in our DFT code, in which at least one calculation stopped for want of memory: 234 s on 16 vCPUs (Intel Xeon).", "LAK Fermi sheets at 295 K, with their orbits in a magnetic field, in our DFT code (16 atoms): 102 s on 16 vCPUs (Intel Xeon).", "HSE06 Fermi sheets at 295 K, with their orbits in a magnetic field, in our DFT code (16 atoms): 1,021 s on 16 vCPUs (Intel Xeon).", "r²SCAN with spin–orbit coupling Fermi sheets at 295 K, with their orbits in a magnetic field, in our DFT code, in which at least one calculation stopped for want of memory: 1,043 s on 16 vCPUs (AMD EPYC 9755).", "r²SCAN with spin–orbit coupling Fermi sheets at 295 K, with their orbits in a magnetic field, in our DFT code (16 atoms): 97 s on 16 vCPUs (AMD EPYC).", "r²SCAN Fermi sheets at 295 K, for the sum over their triangles, in our DFT code (16 atoms): 94 s on 16 vCPUs (Intel Xeon).", "PBEsol Fermi sheets at 295 K, for the sum over their triangles, in our DFT code (16 atoms): 99 s on 16 vCPUs (Intel Xeon).", "LAK Fermi sheets at 295 K, for the sum over their triangles, in our DFT code (16 atoms): 79 s on 16 vCPUs (AMD EPYC).", "r²SCAN with spin–orbit coupling Fermi sheets at 295 K, for the sum over their triangles, in our DFT code (16 atoms): 463 s on 16 vCPUs (AMD EPYC)."]}